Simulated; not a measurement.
{"material": "amorphous Al₅₃Si₄₇ oxide", "family": "silicate glasses and oxynitrides", "design": {"base": "Al", "second": "Si", "second_percent": 47, "third": null, "third_percent": 0, "fourth": null, "fourth_percent": 0, "nitrogen": 0}, "nominal_atomic_percent": {"Al": 19.38, "O": 63.44, "Si": 17.18}, "method": "One cell of this glass, which learned potentials quenched from the melt and DFT then relaxed. One cell's values scatter about the glass's. Springs kept the hot anions from pairing. So fast a quench leaves more disorder than a real glass has, and the composition may really crystallise or unmix. VASP then calculated the cells in r²SCAN+rVV10 at one k-point, without spin. A cell counts as relaxed if no force is over 0.15 eV/Å. A learned potential proposes how the ions follow a strain or a field, and directions in which it slides are pinned. That can leave one cell's modulus a fifth too high. The moduli are Voigt's averages, an upper bound. Neighbours are counted within 1.32 times the cation's usual distance to its three nearest anions, and their means are over the cations. The mean bond length averages each kind of bond's median. The formation energy is from the elements' crystals and molecules, whose runs had their own cutoff and k-meshes, with no correction. The electrons' responses are plain r²SCAN's. The spectrum is of independent electrons on a finer mesh, with the empty bands raised by HSE06's shift. Tauc's line is fitted where α is 30,000 to 200,000 per cm, and no gap is given where it ends well below the cells' lowest transitions. The index is at 633 nm, from ε∞ in a finite field, with that spectrum's dispersion.", "check_against_measurements": {"summary": "Against measurements on dense films and bulk glasses of oxides and oxynitrides, this method's mean error, and its root-mean-square error in a change, were: density 1% low and 5% (45 cases); Young's modulus 18% low and 21% (29 cases); index 1% high and 3% (34 cases); dielectric constant κ 3% low and 37% (76 cases); Tauc gap 13% low and 23% (31 cases, and 1 with no value). Over amorphous materials of all sorts, they were 1% high and 2% for 50 bond lengths, and 1% high and 13% for 53 coordination numbers. No formation energy or thermal conductivity was compared.", "properties": {"density": {"bar": "met", "least_change_taken_as_resolved": "12%"}, "Young's modulus": {"bar": "missed, with an error in a change of 21% (23% among films), against a bar of 11% and 64% for predicting no change", "least_change_taken_as_resolved": "26%"}, "refractive index": {"bar": "missed, with an error in a change of 4.1% among films, against a bar of 3.5% and 19% for predicting no change", "least_change_taken_as_resolved": "7%"}, "dielectric constant κ": {"bar": "missed, with an error in a change of 37% (45% among films), against a bar of 15% and 90% for predicting no change", "least_change_taken_as_resolved": "45%"}, "Tauc gap": {"bar": "missed, with an error in a change of 23%, against a bar of 9% and 39% for predicting no change", "least_change_taken_as_resolved": "26%"}, "mean bond length": {"bar": "missed, with an error in a change of 2.7% among films, against a bar of 2% and 22% for predicting no change", "least_change_taken_as_resolved": "4%"}, "mean coordination number": {"bar": "missed, with an error in a change of 13% (15% among films), against a bar of 10% and 69% for predicting no change", "least_change_taken_as_resolved": "17%"}}}, "atoms_in_the_cell": {"Al": 20, "O": 66, "Si": 18}, "density_g_per_cm3": 2.637, "youngs_modulus_gpa": 102.748, "mean_coordination": 4.184, "mean_bond_length_angstrom": 1.714, "formation_energy_ev_per_atom": -3.052, "static_dielectric_constant": 6.214, "refractive_index": 1.565, "tauc_gap_ev": 6.326, "bulk_modulus_gpa": 72.62, "shear_modulus_gpa": 40.638, "electronic_dielectric_constant": 2.418, "hse06_gap_between_levels_at_gamma_ev": 5.872, "failures": [], "structure_from_the_learned_potential": {"cubic_cell_side_angstrom": 11.013, "positions_angstrom": {"Al": [[9.636, 9.704, 2.14], [4.699, 2.032, 7.861], [4.182, 3.903, 1.511], [10.354, 7.43, 6.314], [5.451, 5.03, 3.682], [5.084, 1.515, 10.794], [6.754, 3.002, 1.529], [8.772, 5.496, 10.984], [5.438, 0.01, 5.69], [2.648, 1.267, 1.525], [7.416, 8.836, 6.772], [2.52, 2.965, 9.878], [3.263, 9.58, 3.521], [1.612, 9.836, 1.605], [4.902, 8.449, 7.701], [7.388, 2.511, 4.767], [0.908, 9.253, 7.48], [0.463, 10.245, 4.636], [2.089, 3.377, 6.654], [4.794, 7.205, 2.013]], "O": [[4.083, 0.894, 6.635], [3.14, 10.819, 2.285], [1.194, 4.493, 3.7], [8.375, 9.976, 7.582], [8.891, 7.341, 7.268], [7.899, 6.193, 9.662], [7.529, 5.117, 7.304], [4.951, 5.124, 7.127], [2.554, 9.798, 7.355], [10.185, 2.614, 1.823], [0.844, 2.835, 9.649], [9.636, 4.782, 3.321], [5.788, 9.705, 6.783], [10.848, 9.876, 8.641], [1.514, 0.277, 5.566], [0.313, 5.05, 8.355], [10.721, 6.133, 5.281], [6.065, 2.827, 7.156], [5.255, 8.701, 0.788], [8.647, 8.509, 2.817], [9.574, 6.782, 0.788], [0.793, 7.433, 7.495], [6.489, 1.055, 4.914], [8.046, 4.352, 1.25], [3.836, 7.464, 6.734], [2.871, 2.862, 2.365], [2.764, 2.954, 5.097], [5.533, 3.484, 2.764], [0.032, 8.875, 1.334], [8.994, 0.433, 9.682], [5.245, 1.142, 9.176], [9.547, 3.177, 8.233], [9.532, 0.258, 1.278], [10.937, 9.089, 5.892], [8.868, 2.669, 5.67], [3.224, 1.735, 10.942], [1.201, 6.557, 0.414], [0.435, 2.984, 6.486], [10.325, 10.896, 3.405], [7.926, 2.69, 3.046], [4.189, 5.646, 4.725], [1.485, 9.449, 3.45], [4.467, 5.505, 2.136], [3.796, 6.975, 0.197], [10.059, 0.871, 7.214], [3.904, 10.236, 4.999], [9.991, 4.405, 10.519], [7.465, 1.756, 0.446], [6.331, 9.6, 2.897], [0.844, 1.841, 3.477], [7.419, 8.382, 5.088], [2.501, 6.258, 9.164], [3.711, 8.09, 2.935], [4.38, 8.811, 9.291], [6.342, 6.951, 3.033], [2.932, 4.431, 11.004], [7.524, 10.1, 0.509], [0.983, 0.565, 1.324], [0.286, 6.757, 2.828], [6.527, 7.582, 7.817], [2.565, 9.289, 0.22], [6.527, 4.209, 5.029], [5.312, 0.344, 1.05], [3.123, 2.943, 8.145], [2.36, 5.284, 6.736], [5.351, 3.172, 0.368]], "Si": [[1.472, 6.039, 7.955], [8.354, 0.478, 0.125], [2.9, 10.852, 6.198], [7.206, 8.303, 3.515], [3.893, 5.96, 6.237], [10.799, 1.175, 2.326], [2.55, 6.012, 10.764], [7.74, 6.494, 8.113], [1.894, 3.044, 3.753], [3.913, 8.595, 10.764], [11.002, 7.188, 1.309], [10.981, 5.539, 3.83], [10.648, 3.804, 9.226], [9.073, 3.641, 2.372], [6.115, 10.025, 1.337], [9.548, 10.78, 8.287], [6.288, 4.322, 6.673], [9.954, 2.445, 6.826]]}}, "structure_relaxed_by_dft": {"cubic_cell_side_angstrom": 10.978, "positions_angstrom": {"Al": [[9.595, 9.678, 2.137], [4.701, 2.016, 7.847], [4.164, 3.882, 1.508], [10.321, 7.413, 6.305], [5.447, 5.031, 3.654], [5.08, 1.506, 10.764], [6.735, 2.993, 1.52], [8.725, 5.484, 10.956], [5.415, 0.013, 5.652], [2.65, 1.253, 1.522], [7.395, 8.801, 6.749], [2.511, 2.947, 9.849], [3.239, 9.538, 3.517], [1.601, 9.803, 1.594], [4.882, 8.429, 7.663], [7.366, 2.505, 4.737], [0.907, 9.228, 7.462], [0.442, 10.231, 4.632], [2.1, 3.358, 6.633], [4.756, 7.17, 1.989]], "O": [[4.08, 0.897, 6.619], [3.136, 10.771, 2.279], [1.215, 4.492, 3.69], [8.338, 9.965, 7.538], [8.864, 7.334, 7.266], [7.841, 6.178, 9.645], [7.518, 5.105, 7.273], [4.939, 5.11, 7.11], [2.554, 9.774, 7.351], [10.167, 2.626, 1.796], [0.838, 2.818, 9.612], [9.614, 4.771, 3.319], [5.772, 9.674, 6.742], [10.806, 9.836, 8.626], [1.5, 0.291, 5.562], [0.296, 5.047, 8.339], [10.698, 6.112, 5.284], [6.058, 2.811, 7.132], [5.237, 8.679, 0.791], [8.627, 8.465, 2.813], [9.533, 6.768, 0.782], [0.797, 7.415, 7.47], [6.466, 1.046, 4.858], [8.008, 4.353, 1.253], [3.81, 7.444, 6.706], [2.868, 2.842, 2.357], [2.781, 2.93, 5.083], [5.524, 3.473, 2.756], [0.024, 8.855, 1.326], [8.957, 0.441, 9.639], [5.249, 1.109, 9.152], [9.507, 3.164, 8.203], [9.507, 0.269, 1.269], [10.893, 9.069, 5.88], [8.846, 2.656, 5.637], [3.219, 1.716, 10.905], [1.195, 6.532, 0.415], [0.442, 2.992, 6.457], [10.273, 10.872, 3.399], [7.914, 2.672, 3.025], [4.181, 5.62, 4.704], [1.46, 9.434, 3.445], [4.424, 5.479, 2.126], [3.79, 6.954, 0.202], [10.055, 0.867, 7.183], [3.883, 10.205, 4.986], [9.944, 4.389, 10.497], [7.437, 1.758, 0.432], [6.313, 9.554, 2.908], [0.832, 1.84, 3.473], [7.391, 8.298, 5.081], [2.503, 6.235, 9.132], [3.692, 8.055, 2.93], [4.379, 8.785, 9.257], [6.315, 6.899, 3.012], [2.917, 4.404, 10.972], [7.506, 10.065, 0.52], [0.985, 0.566, 1.317], [0.289, 6.752, 2.825], [6.492, 7.559, 7.786], [2.549, 9.261, 0.209], [6.517, 4.199, 5.004], [5.303, 0.359, 1.077], [3.124, 2.929, 8.126], [2.352, 5.255, 6.713], [5.331, 3.165, 0.358]], "Si": [[1.467, 6.019, 7.929], [8.33, 0.48, 0.118], [2.888, 10.829, 6.189], [7.185, 8.245, 3.506], [3.877, 5.937, 6.213], [10.758, 1.18, 2.311], [2.543, 5.986, 10.732], [7.708, 6.479, 8.093], [1.898, 3.033, 3.745], [3.903, 8.573, 10.727], [10.961, 7.171, 1.304], [10.961, 5.53, 3.827], [10.604, 3.792, 9.202], [9.051, 3.639, 2.36], [6.096, 9.994, 1.352], [9.518, 10.749, 8.254], [6.277, 4.308, 6.648], [9.932, 2.44, 6.796]]}}, "run_times": ["melt and quench on the learned potential PET-MAD-S 1.6 (with VASP's single points, to correct its pressure), 6 runs (96 to 104 atoms): 4,921 to 7,424 s each on 4 vCPUs (AMD EPYC).", "r²SCAN+rVV10 relaxation in VASP, 6 runs (96 to 104 atoms): 183 to 392 s each on 16 vCPUs (AMD EPYC, Intel Xeon).", "r²SCAN response to a field in VASP, 4 runs (101 to 104 atoms): 513 to 1,303 s each on 16 vCPUs (AMD EPYC, Intel Xeon).", "r²SCAN+rVV10 force constants in VASP, 4 runs (101 to 104 atoms): 355 to 579 s each on 16 vCPUs (AMD EPYC).", "r²SCAN+rVV10 elastic constants in VASP, 6 runs (96 to 104 atoms): 469 to 1,072 s each on 16 vCPUs (AMD EPYC, Intel Xeon).", "HSE06 levels in VASP, 4 runs (101 to 104 atoms): 97 to 164 s each on 16 vCPUs (AMD EPYC, Intel Xeon).", "r²SCAN optical spectrum in VASP, 4 runs (101 to 104 atoms): 340 to 608 s each on 16 vCPUs (AMD EPYC).", "r²SCAN response to a field in VASP (again, by damped steps, as the Born charges had missed their sum rule) (104 atoms): 1,266 s on 16 vCPUs (Intel Xeon)."]}